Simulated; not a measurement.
{"formula": "SrBiRuO6", "space_group": "P-31c", "property": "orbital make-up of the electronic states", "method": {"name": "r²SCAN, with Löwdin's projections of the states", "program": "our DFT code", "known_error": "In our tests on 61 crystals, our DFT code and VASP agreed within 0.05 eV on a centre and 1 point on a share nine times in ten, but another choice of orbitals often changes a share by 10 to 60% of itself, and typically moves a centre by 0.1 eV, or by 0.3 for an early metal's d and 0.7 for a metal's p."}, "notes": ["Our DFT code projects the states on free atoms' orbitals, made orthogonal by Löwdin's method, and our own script averages over energy, so counts and shares are approximate.", "A shell's centre is the mean energy of the middle 80% of its filled states, over all its element's atoms, and its marks are the means around their 10% and 90% points. Its count includes its share of the bonds, so a formally empty shell has one too.", "What a shell has below the lowest energy that is counted, as in the 2s bands of N, O and F, is left out, so its count can be short.", "Energies are from the valence-band top, and states are counted down to −12 eV, or −17 for Bi 6s. A shell may have gaps between its marks, so its centre is a mean and needn't be a level. Weight in a distant band can pull a mark far out, and the centre too.", "The shares of the highest filled and the lowest empty state are means over any states that are degenerate with them. Those within 0.3 eV can differ, since a flatter band nearby can outweigh that state.", "The rest of the states lies in shells that aren't named, such as most elements' outer s, or in no orbital, as between the atoms. Most metals' empty p shells aren't projected on, so their neighbours' counts and shares take in part of that weight.", "The empty d shell of Sr is projected on for the shares, and not for the counts.", "The d shell of Sr is wide enough to take in part of the neighbours' states, so its weight in the filled states can be too high.", "These states are calculated without spin–orbit coupling, which would split Bi 6p.", "The remaining notes are on the crystal's structure and ground state.", "The magnetic orders were compared without spin–orbit coupling, which is strong on Ru, and can change which is lowest.", "r²SCAN can choose the wrong magnetic order, or give one to a crystal that really has none."], "caution": "The crystal's structure or ground state is in some doubt; see the notes after the results.", "structure": {"cell": {"a": 5.406, "c": 10.621}, "sites": [["Sr", "2b", 0, 0, 0], ["Bi", "2c", "1/3", "2/3", 0.25], ["Ru", "2d", "2/3", "1/3", 0.25], ["O", "12i", 0.0248, 0.3847, 0.6456]], "relaxed_in": "r²SCAN", "starting_structure": "a calculated one from the Alexandria database"}, "values": {"filled_shells": {"Bi 6s": {"electrons_per_atom": 1.1, "centre_eV": -9.02, "lower_mark_eV": -9.4, "upper_mark_eV": -4.8}, "Bi 6p": {"electrons_per_atom": 1.1, "centre_eV": -4.45, "lower_mark_eV": -5.9, "upper_mark_eV": -2.0}, "Ru 4d": {"electrons_per_atom": 5.5, "centre_eV": -4.09, "lower_mark_eV": -5.9, "upper_mark_eV": -0.3}, "O 2p": {"electrons_per_atom": 4.9, "centre_eV": -2.68, "lower_mark_eV": -5.4, "upper_mark_eV": -0.9}}, "shares_within_0.3_eV_of_the_valence_band_top_percent": {"O 2p": 58, "Ru 4d": 37, "Sr 4d": 1, "Bi 6p": 1, "Bi 6s": 1, "the rest": 2}, "shares_within_0.3_eV_of_the_conduction_band_bottom_percent": {"Ru 4d": 45, "O 2p": 41, "Bi 6s": 8, "Sr 4d": 1, "Bi 6p": 1, "the rest": 3}, "shares_of_the_highest_filled_state_percent": {"O 2p": 60, "Ru 4d": 37, "Sr 4d": 1, "Bi 6p": 1, "the rest": 2}, "shares_of_the_lowest_empty_state_percent": {"Ru 4d": 47, "O 2p": 37, "Bi 6s": 9, "Sr 4d": 2, "Bi 6p": 2, "the rest": 3}}, "ground_state": {"method": "r²SCAN", "program": "our DFT code", "energy_above_hull_meV_per_atom": 18, "magnetic_order": "antiferromagnetic"}, "notes_on_the_results": {"notes": ["The remaining notes are on the crystal's structure and ground state.", "A non-collinear magnetic order, of which none was calculated, is likely to be lower.", "Without a U, the gap in r²SCAN of a compound with moments on an open d shell can be several times too narrow."]}, "run_times": {"this_property": ["Our DFT code, r²SCAN single point with density of states, 2 runs (36 atoms, 54 k-points, 360-point k-mesh for the density of states, spin-polarised): 2.0 min each on 16 vCPUs (AMD EPYC).", "Of these, the runs added for the analysis of the shells (methods run: r²SCAN) used 32 vCPU-minutes.", "Of these, the runs added for the analysis of the band edges (methods run: r²SCAN) used 33 vCPU-minutes.", "A calculation may also rest on runs that weren't added for it."]}}